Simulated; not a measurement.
{"formula": "YN", "space_group": "Fm-3m", "property": "point defect", "of": {"defect": "interstitial Y"}, "method": {"name": "HSE06 supercell at one k-point, with the atoms held where r²SCAN left them after a search in PBEsol, and corrected for its size", "program": "VASP 6.6.1, with our DFT code for the band gap and the permittivities, and pydefect 0.10.1 for the correction", "known_error": "This sort of defect wasn't checked systematically, but donors' levels deeper than 0.1 eV were 0.3 eV from measured ones on average, and anion vacancies' 0.5 eV."}, "notes": ["Charges from +3 to +1 were calculated, in a supercell of 54 atoms whose images lie 10.4 Å apart. There, at one mean-value k-point, away from Γ, VASP relaxed four defect structures with PBEsol, and then, with r²SCAN, the best at each charge that the defect held. A relaxation stops, often at its first step in the second functional, once it is predicted to gain under 4 meV more in the first or 8 meV in the second, and that gain is counted. One that runs out of steps may have up to 50 meV left. The size correction (after Kumagai and Oba) uses a static permittivity of 79.", "Only the nearest neighbours are listed, so longer bonds may be left out.", "A shallow level's depth isn't the hybrid's own, since the model takes its mass and permittivity from the study in r²SCAN."], "caution": "Some of these results are doubtful; see the notes after them.", "structure": {"cell": {"a": 4.896}, "sites": [["Y", "4a", 0, 0, 0], ["N", "4b", 0.5, 0.5, 0.5]], "relaxed_in": "r²SCAN", "starting_structure": "a measured one from the Crystallography Open Database"}, "values": {"host_band_gap_eV": 1.1, "stable_charges": [3, 2, 1, 0], "further_charges_may_be_stable": true, "transition_levels": [{"charges": "+3/+2", "above_valence_band_eV": 1.1, "below_conduction_band_eV": 0.0, "kind": "shallow donor"}, {"charges": "+2/+1", "above_valence_band_eV": 1.1, "below_conduction_band_eV": 0.0, "kind": "shallow donor"}, {"charges": "+1/0", "above_valence_band_eV": 1.1, "below_conduction_band_eV": 0.0, "kind": "shallow donor"}]}, "ground_state": {"method": "r²SCAN", "program": "our DFT code", "energy_above_hull_meV_per_atom": 0, "magnetic_order": "none"}, "notes_on_the_results": {"notes": ["VASP then ran HSE06 on two of the defect's structures and on the perfect cell, with the atoms held. Those are the states that were stable in r²SCAN or might become so, and the hybrid hasn't tested any other charge. The valence-band top is the perfect cell's highest level, moved by r²SCAN's step from its k-point to the true top, and the gap of 1.1 eV is HSE06's by our DFT code.", "As the Fermi level rises through the gap, the defect's charge goes from +3 to +2, then +1, then 0. (+3/+2) is shallow: no deeper state of its electron was found, and a hydrogen-like model with a calculated band mass of 0.23 free-electron masses binds it by under 0.01 eV. (+2/+1) is shallow: no deeper state of its electron was found, and a hydrogen-like model with a calculated band mass of 0.23 free-electron masses binds it by under 0.01 eV. (+1/0) is shallow: no supercell had that charge, and a hydrogen-like model with a calculated band mass of 0.23 free-electron masses binds it by under 0.01 eV. No negative state was found to be stable in the gap.", "Counting from the valence-band top, the study from r²SCAN's energies, in the same gap, has (+3/+2) shallow, under 0.01 eV from the conduction-band bottom by a hydrogen-like model; (+2/+1) shallow, under 0.01 eV from the conduction-band bottom by a hydrogen-like model; (+1/0) shallow, under 0.01 eV from the conduction-band bottom by a hydrogen-like model.", "At a charge of +3, it has 4 N at 2.17 Å and 4 Y at 2.54 Å.", "In HSE06 some of the charge is in a band at a charge of +2, so that state is left out.", "No run was made at a charge of 0, so a deeper state there isn't ruled out. No run was made at a negative charge, since the search stops where PBEsol shows no level of the defect's own for more electrons, so such a state isn't ruled out.", "These further numbers aren't settled. A state at a charge of +2 isn't counted, since some of the charge is in a band. If it is counted, then by HSE06's own states, at +3 and +2, (+3/+2) lies 0.40 eV inside the conduction band. The energy of so spread an electron depends on the cell. At its one k-point, the perfect crystal's lowest empty level lies 0.89 eV above the conduction-band bottom, and the electron gains up to 0.17 eV by exchange with itself.", "The remaining notes are on the crystal's structure and ground state.", "At its size, the gap in r²SCAN is typically 20 to 40% too narrow, by our tests, and can be under half the real one."]}, "run_times": {"this_property": ["Our DFT code, r²SCAN single point (2 atoms, 7×7×7 k-mesh): 4 s on 4 vCPUs (AMD EPYC).", "Our DFT code, HSE06 single point (2 atoms, 8×8×8 k-mesh): 4 s on 16 vCPUs (AMD EPYC).", "Our DFT code, r²SCAN single point with band energies (2 atoms, 9×9×9 k-mesh, bands at 4 k-points): 7 s on 4 vCPUs (Intel Xeon).", "Our DFT code, r²SCAN DFPT Γ-point phonons, permittivity and Born charges with their ground state (2 atoms, 9×9×9 k-mesh, 15×15×15 k-mesh for the density and further k-points of its own for the field's response): 22 s on 4 vCPUs (Intel Xeon).", "pydefect, finite-size charge corrections, 7 runs: 2 to 3 s each on 4 vCPUs, summing to 16 s.", "Its runs, timed or not, include those on the perfect crystal, and the semilocal search for the defect's structures."]}}